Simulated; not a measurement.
{"formula": "VW2", "space_group": "Fmmm", "property": "plasma frequency and Fermi velocity", "method": {"name": "r²SCAN", "program": "The DFT code and BoltzTraP2 26.3.1", "known_error": "In our tests on 28 metals, its plasma frequencies missed the measured ones by 13% in the median and were mostly too high, most of all in the magnets Fe and FeSn, at 1.7 and 2.6 times the measured."}, "notes": ["BoltzTraP2 interpolated the bands from 711 irreducible k-points. The sums over the Fermi surface are at 300 K, without spin–orbit coupling. The plasma frequency is Drude's, unscreened. All electrons are taken to have one mean free path λ, which isn't calculated. Correlations that make electrons heavier are left out."], "caution": "The crystal's structure or ground state is in some doubt; see the notes after the results.", "values": {"plasma_frequency_eV": 6.71, "rms_fermi_velocity_1e5_m_per_s": 6.9, "resistivity_times_mean_free_path_1e-16_ohm_m2": 8.54, "lowest_plasma_frequency_eV": 6.4, "highest_plasma_frequency_eV": 6.94, "resistivity_times_mean_free_path_along_best_axis_1e-16_ohm_m2": 8.1, "resistivity_times_mean_free_path_along_worst_axis_1e-16_ohm_m2": 9.42}, "structure": {"cell": {"a": 3.114, "b": 4.456, "c": 13.007}, "sites": [["V", "4a", 0, 0, 0], ["W", "8i", 0, 0, 0.3363]], "relaxed_in": "r²SCAN", "starting_structure": "a calculated one from the Alexandria database"}, "ground_state": {"method": "r²SCAN", "program": "dft", "energy_above_hull_meV_per_atom": 31, "magnetic_order": "none"}, "notes_on_the_results": {"notes": ["The plasma frequency is 6.94 eV along a, 6.78 along b and 6.40 along c, with a root mean square of 6.71. On their own k-mesh, these sums have 0.54 states per eV and atom at the Fermi level.", "The resistivity times λ is 8.10 × 10⁻¹⁶ Ω m² along a, 8.22 along b and 9.42 along c, with a harmonic mean of 8.54.", "The remaining notes are on the crystal's structure and ground state.", "The crystal lies 31 meV per atom above another structure of this formula, one from OQMD in space group I4/mmm."]}, "run_times": {"this_property": ["r²SCAN single point with band energies, 3 runs (3 atoms, 945 k-points): from 11 s (bands at 320 k-points) to 19 s (bands at 711 k-points) on 4 vCPUs (AMD EPYC), summing to 43 s.", "BoltzTraP2, band interpolation and Boltzmann transport, 2 runs (3 atoms, 4 bands): 14 s (290 irreducible k-points) and 16 s (711 irreducible k-points) on 4 vCPUs (AMD EPYC).", "Together these used 4.9 vCPU-minutes."]}}